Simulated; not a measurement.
{"material": "amorphous Ti₆₃W₂₃B₁₄", "nominal_atomic_percent": {"B": 14.0, "Ti": 63.0, "W": 23.0}, "how_its_cells_were_made": "The learned potential PET-MAD-S 1.6 cooled 6 melts of about 100 atoms (starting temperature 4000 to 4400 K) at 110 to 120 K/ps, with its pressure corrected to DFT's, to 45% of their starting temperature, and then to 300 K in a few ps. VASP, in r²SCAN at one k-point, without spin, then relaxed each glass's atoms and volume at 0 K. So fast a quench leaves more disorder than a real glass has, and the composition may really crystallise or unmix.", "cell": "Number 5 of 6. One cell's values scatter about the glass's.", "atoms_in_the_cell": {"B": 14, "Ti": 63, "W": 23}, "structure": {"method": "A learned potential's quench, relaxed in r²SCAN by VASP.", "cubic_cell_side_angstrom": 11.52, "positions_angstrom": {"B": [[0.97, 2.36, 8.35], [5.65, 9.44, 9.18], [10.8, 4.86, 0.44], [5.98, 11.48, 0.89], [2.64, 6.29, 0.77], [1.02, 4.76, 3.98], [7.77, 4.41, 2.34], [4.36, 11.23, 1.41], [10.7, 1.91, 5.36], [7.06, 2.95, 1.75], [7.74, 0.88, 4.2], [4.3, 8.4, 9.43], [2.21, 5.29, 9.13], [4.57, 3.16, 11.0]], "Ti": [[10.15, 4.9, 2.73], [1.48, 2.8, 6.14], [7.73, 1.02, 8.35], [1.56, 6.06, 5.87], [7.98, 5.09, 4.57], [6.68, 1.87, 11.0], [0.5, 11.49, 2.01], [6.35, 2.69, 4.04], [3.98, 0.93, 10.92], [5.57, 4.91, 2.75], [4.64, 2.9, 6.38], [4.15, 5.73, 10.13], [9.59, 5.87, 10.27], [5.43, 7.3, 7.77], [3.3, 10.66, 5.17], [7.34, 10.63, 10.51], [0.19, 6.92, 3.66], [1.21, 8.06, 1.48], [2.81, 8.09, 11.02], [2.26, 10.53, 0.42], [3.58, 4.98, 7.37], [8.7, 7.58, 3.59], [6.26, 4.51, 0.19], [3.05, 6.43, 3.18], [1.29, 9.14, 6.7], [1.97, 2.31, 0.78], [9.94, 10.74, 0.46], [3.85, 9.22, 2.51], [8.74, 7.76, 8.22], [0.66, 2.52, 3.46], [0.43, 0.16, 7.55], [0.61, 0.04, 4.9], [9.86, 10.53, 8.84], [9.27, 4.99, 7.5], [0.29, 9.09, 10.46], [7.28, 9.3, 1.47], [2.95, 0.91, 7.59], [5.3, 0.21, 8.73], [10.22, 9.22, 5.57], [7.02, 5.59, 9.34], [1.5, 9.25, 3.89], [5.72, 9.27, 5.42], [10.76, 2.28, 1.16], [2.72, 3.15, 9.48], [7.29, 9.89, 7.65], [11.38, 7.28, 8.47], [6.46, 7.76, 10.56], [7.93, 10.09, 4.2], [8.35, 3.36, 9.26], [2.76, 0.38, 2.79], [0.63, 0.88, 10.23], [4.98, 2.08, 1.74], [6.13, 0.47, 5.98], [9.22, 0.12, 6.17], [9.09, 8.47, 10.83], [7.42, 7.17, 6.0], [9.07, 2.73, 3.41], [11.31, 3.53, 10.15], [5.94, 7.6, 3.4], [2.59, 10.28, 9.31], [3.82, 1.5, 4.69], [8.28, 2.65, 6.04], [10.27, 6.68, 5.95]], "W": [[3.58, 4.38, 1.05], [10.31, 7.04, 1.18], [0.95, 6.07, 10.79], [3.45, 7.85, 5.59], [4.83, 9.82, 11.25], [4.92, 7.02, 1.08], [7.83, 0.85, 1.77], [3.23, 3.81, 3.7], [4.21, 9.68, 7.44], [2.57, 7.35, 8.37], [0.54, 4.7, 7.87], [10.44, 9.31, 2.74], [10.37, 2.17, 7.74], [7.74, 6.46, 1.39], [1.06, 4.85, 1.73], [4.94, 5.7, 5.18], [5.45, 2.99, 8.93], [9.37, 1.32, 10.52], [6.6, 4.65, 7.02], [8.82, 3.67, 0.47], [10.74, 4.16, 5.37], [5.67, 11.37, 3.32], [9.93, 0.28, 3.42]]}}, "density": {"method": "The volume that VASP's r²SCAN gave after the learned potential's quench.", "known_error": "Against 31 measured amorphous metals it was 3% high on average, and its root-mean-square error in a change was 9%.", "g_per_cm3": 8.03}, "resistivity": {"method": "Calculated by the Kubo–Greenwood formula, in r²SCAN without spin, by our plane-wave PAW DFT code, at 500 eV on a shifted 3×3×3 mesh. The formula's delta function is broadened to a half-width of 0.1 eV at 1/e of its height. The conductivity is averaged over the axes. The structure is VASP's relaxed one, with no thermal motion, so the temperature enters only by the Fermi function. Spin–orbit coupling, localisation beyond the cell, and a real sample's impurities, voids and surfaces are left out.", "known_error": "It narrowly missed our bar on 93 measured amorphous metals with under 40% of Mn, Fe and Co. It was about 10% low on average, and the root-mean-square error of the logarithm was 26% (32% among films), against 53% for one constant. By a split made afterwards, the 71 that are based on transition metals give 21% against 28%, with 83% of clearly different pairs in the right order, where our bar is 85%. All ten that measure over 300 µΩ cm came out at 0.4 to 0.7 of that. Only one of the 93 held nitrogen, and none was a boride or phosphide of an early transition metal.", "cautions": ["Some of these results are doubtful; see the notes after them."], "at_300_k_microohm_cm": 186.0, "at_other_broadenings_microohm_cm": {"0.05 eV": 195.0, "0.2 eV": 176.0, "0.4 eV": 164.0}, "notes_on_the_results": {"cautions": ["In this cell, the program found no broadening at which the conductivity is level at 300 K.", "Among the checked alloys that were calculated at 100 to 200 µΩ cm, one constant did as well as this method (22%), so a small difference from another such alloy may not be real."]}}, "density_of_states": {"method": "Our sums over the same levels, in r²SCAN without spin, by our plane-wave PAW DFT code, each broadened by exp(−x²/s²) with s = 0.15 eV, and counting both spins.", "known_error": "It wasn't checked against measurements. A measured Sommerfeld coefficient is larger than the bare one, by the electrons' coupling to vibrations and spins.", "at_the_fermi_level_per_ev_and_atom": 0.88}, "run_times": ["r²SCAN ground state and Kubo–Greenwood sums in our DFT code (100 atoms): 242 s on 16 vCPUs (AMD EPYC)."]}